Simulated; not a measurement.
{"formula": "BiAsN", "space_group": "Cm", "property": "effective masses", "method": {"name": "r²SCAN+rVV10 without spin–orbit coupling or phonons, as the bare bands' conductivity masses, averaged over each edge's carriers at 300 K", "program": "The DFT code and BoltzTraP2 26.3.1"}, "notes": ["The layers lie in the ab plane.", "A carrier's mass is the harmonic mean over directions.", "The distance to the next band is the least at one k-point, among the states within 0.1 eV of the edge.", "Spin–orbit coupling on its heavy atoms can change the masses markedly.", "Coordinates of k are in the reciprocal axes of the conventional cell.", "The remaining notes are on the crystal's structure and ground state.", "The ground state's two gaps alone don't show whether spin–orbit coupling has inverted the bands.", "Without spin–orbit coupling, the gap in r²SCAN+rVV10 of a compound of Pb, Bi or Po can be far wider than the real one, as it is in PbTe and Bi₂Te₃."], "caution": "Some of these results are doubtful; see the notes after them.", "values": {"electron_mass_mₑ": 0.32, "electron_masses_by_direction_mₑ": {"along b": 0.2, "along a": 0.23, "normal to the ab plane": 10}, "electron_mass_within_layers_mₑ": 0.21, "electron_density_of_states_mass_mₑ": 1.5, "effective_density_of_conduction_states_at_300_K_per_cm3": 4.6e+19, "conduction_bottom_at": "near k = (0.69, 0, −0.45)", "distance_to_the_next_conduction_band_eV": 0.7, "hole_mass_mₑ": 0.64, "hole_masses_by_direction_mₑ": {"along a": 0.39, "along b": 0.49, "normal to the ab plane": 8.5}, "hole_mass_within_layers_mₑ": 0.43, "hole_density_of_states_mass_mₑ": 2.7, "effective_density_of_valence_states_at_300_K_per_cm3": 1.1e+20, "valence_top_at": "near k = (0.18, 0.06, −0.15)", "distance_to_the_next_valence_band_eV": 0.66}, "structure": {"cell": {"a": 6.876, "b": 3.976, "c": 13.144, "beta": 103.86}, "sites": [["Bi", "2a", 0, 0, 0], ["Bi", "2a", 0.1296, 0, 0.5558], ["As", "2a", 0.2786, 0, 0.8801], ["As", "2a", 0.5181, 0, 0.676], ["N", "2a", 0.4049, 0, 0.3014], ["N", "2a", 0.5116, 0, 0.2515]], "relaxed_in": "r²SCAN+rVV10", "starting_structure": "a calculated one from the Alexandria database"}, "ground_state": {"method": "r²SCAN+rVV10", "program": "dft", "energy_above_hull_meV_per_atom": 101, "magnetic_order": "none"}, "notes_on_the_results": {"notes": ["Spin–orbit coupling may invert these bands, which would make these masses false.", "The remaining notes are on the crystal's structure and ground state.", "The crystal's relaxation moved far from the starting structure."], "on_the_method": {"known_error": "Spin–orbit coupling takes much of this crystal's gap, so these masses can be far off, which our tests don't cover."}}, "run_times": {"this_property": ["r²SCAN+rVV10 single point with band energies, 2 runs (6 atoms, 128 k-points): 11 s (bands at 2 k-points) and 17 s (bands at 86 k-points) on 4 vCPUs (AMD EPYC).", "r²SCAN+rVV10 single point with band energies, 4 runs (6 atoms, 128 k-points): from 5 s (bands at 263 k-points) to 13 s (bands at 320 k-points) on 16 vCPUs (AMD EPYC), summing to 38 s.", "BoltzTraP2, band interpolation and Boltzmann transport (6 atoms, 2 bands, 580 irreducible k-points): 6 s on 4 vCPUs (AMD EPYC).", "Together these used 12 vCPU-minutes."]}}